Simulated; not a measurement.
{"formula": "RbCr3S5", "space_group": "C2/m", "property": "magnetic ordering temperature, exchange couplings and magnons", "method": {"name": "r²SCAN fit to collinear orders' energies, with a classical Monte Carlo", "program": "The DFT code and UppASD 6.0.2", "known_error": "On insulators in our tests, it came within a quarter of the measured ordering temperature for 8 of 17, and was mostly too high."}, "notes": ["These values belong to the calculated collinear order, which may well not be the real one, and another order would have others.", "The couplings are from the energies of collinear orders, with the relaxed crystal held. 42 runs were made, in cells of up to 54 atoms. The k-meshes have 36 to 120 points. The order's distortion, which is averaged out of the structure, is left out of these runs too. It lowers the calculated order, so the model can understate that order's stability and its ordering temperature.", "The model leaves out anisotropy, which can hold a collinear order against a small gain.", "The Curie–Weiss temperature is much rougher than an ordering temperature, and can have the wrong sign where couplings compete.", "A coupling's neighbours are the number of such pairs that an atom of its first site has, on average.", "With the same couplings, quantum spins S would have mean-field and Curie–Weiss temperatures (S + 1)/S times as large as these classical ones.", "For Cr, Mn, Fe and Ni, r²SCAN's couplings are about 1.2 to 2.2 times too strong (judging by Alaei et al., arXiv:2504.15764). Classical spins order too low, which partly hides that in the temperature.", "An element's sites are numbered as they come in the structure.", "The remaining notes are on the crystal's structure and ground state.", "r²SCAN can choose the wrong magnetic order, or give one to a crystal that really has none."], "caution": "Some of these results are doubtful; see the notes after them.", "values": {"neel_temperature_K": 126, "mean_field_temperature_K": 290, "curie_weiss_temperature_K": 50, "model_keeps_the_order": false, "magnon_bandwidth_meV": null, "mean_spins_with_what_they_induce_μB": {"Cr1": 3.0, "Cr2": 3.0, "Cr3": 3.0, "Cr4": 3.0}, "chief_couplings": [{"pair": "Cr3–Cr4", "distance_Å": 2.91, "neighbours": 1, "spins": "opposed", "J_meV": -35.7}, {"pair": "Cr3–Cr4", "distance_Å": 4.58, "neighbours": 2, "spins": "opposed", "J_meV": -0.1}, {"pair": "Cr3–Cr4", "distance_Å": 6.07, "neighbours": 2, "spins": "opposed", "J_meV": 0.42}, {"pair": "Cr3–Cr4", "distance_Å": 6.7, "neighbours": 1, "spins": "opposed", "J_meV": -0.32}, {"pair": "Cr3–Cr4", "distance_Å": 7.35, "neighbours": 2, "spins": "parallel", "J_meV": 0.13}, {"pair": "Cr3–Cr3", "distance_Å": 3.45, "neighbours": 2, "spins": "parallel", "J_meV": 13.7}, {"pair": "Cr3–Cr3", "distance_Å": 3.53, "neighbours": 2, "spins": "parallel", "J_meV": 13.3}, {"pair": "Cr3–Cr3", "distance_Å": 6.07, "neighbours": 2, "spins": "parallel", "J_meV": 0.9}, {"pair": "Cr3–Cr3", "distance_Å": 7.07, "neighbours": 2, "spins": "parallel", "J_meV": -2.6}, {"pair": "Cr1–Cr1", "distance_Å": 3.53, "neighbours": 2, "spins": "parallel", "J_meV": 7.3}, {"pair": "Cr1–Cr1", "distance_Å": 7.07, "neighbours": 2, "spins": "parallel", "J_meV": -2.5}, {"pair": "Cr2–Cr2", "distance_Å": 3.53, "neighbours": 2, "spins": "parallel", "J_meV": 1.8}, {"pair": "Cr2–Cr2", "distance_Å": 7.07, "neighbours": 2, "spins": "parallel", "J_meV": 1.3}, {"pair": "Cr4–Cr4", "distance_Å": 3.53, "neighbours": 2, "spins": "parallel", "J_meV": 7.4}, {"pair": "Cr4–Cr4", "distance_Å": 6.28, "neighbours": 1, "spins": "parallel", "J_meV": 0.5}, {"pair": "Cr4–Cr4", "distance_Å": 6.92, "neighbours": 2, "spins": "opposed", "J_meV": -2.2}, {"pair": "Cr4–Cr4", "distance_Å": 7.21, "neighbours": 2, "spins": "parallel", "J_meV": -1.4}, {"pair": "Cr1–Cr4", "distance_Å": 3.6, "neighbours": 4, "spins": "parallel", "J_meV": 10.8}, {"pair": "Cr1–Cr4", "distance_Å": 6.16, "neighbours": 4, "spins": "parallel", "J_meV": -0.6}, {"pair": "Cr1–Cr3", "distance_Å": 4.46, "neighbours": 4, "spins": "opposed", "J_meV": 2.1}, {"pair": "Cr1–Cr3", "distance_Å": 5.94, "neighbours": 2, "spins": "opposed", "J_meV": 0.39}, {"pair": "Cr1–Cr3", "distance_Å": 6.7, "neighbours": 4, "spins": "opposed", "J_meV": -0.28}, {"pair": "Cr1–Cr3", "distance_Å": 6.91, "neighbours": 4, "spins": "opposed", "J_meV": 0.08}, {"pair": "Cr2–Cr4", "distance_Å": 6.08, "neighbours": 4, "spins": "half opposed", "J_meV": 0.13}, {"pair": "Cr1–Cr2", "distance_Å": 6.1, "neighbours": 2, "spins": "half opposed", "J_meV": -0.11}, {"pair": "Cr1–Cr2", "distance_Å": 7.05, "neighbours": 4, "spins": "half opposed", "J_meV": -1.4}, {"pair": "Cr2–Cr3", "distance_Å": 6.65, "neighbours": 4, "spins": "half opposed", "J_meV": -0.36}, {"pair": "Cr2–Cr3", "distance_Å": 6.73, "neighbours": 2, "spins": "half opposed", "J_meV": 0.33}]}, "structure": {"cell": {"a": 19.538, "b": 3.533, "c": 12.197, "beta": 123.03}, "sites": [["Rb", "4i", 0.246, 0, 0.3332], ["Cr", "2a", 0, 0, 0], ["Cr", "2c", 0, 0, 0.5], ["Cr", "4i", 0.3363, 0, 0.1112], ["Cr", "4i", 0.486, 0, 0.731], ["S", "4i", 0.0755, 0, 0.8936], ["S", "4i", 0.0912, 0, 0.4175], ["S", "4i", 0.2427, 0, 0.8836], ["S", "4i", 0.4207, 0, 0.8476], ["S", "4i", 0.425, 0, 0.3494]], "relaxed_in": "r²SCAN", "starting_structure": "a calculated one from the Materials Project"}, "ground_state": {"method": "r²SCAN", "program": "dft", "energy_above_hull_meV_per_atom": 0, "magnetic_order": "antiferromagnetic", "kind_of_order_is_decided_in_this_method": false}, "notes_on_the_results": {"notes": ["They are fitted to E = −Σ J e·e over pairs of unit vectors, so a positive J favours parallel spins. There are 33 couplings, out to 7.4 Å, which take in those of longer bonds. Of the couplings, 5 are too small to tell from none, and taken as none. The fit misses the energies by 0.06 meV per spin, where those energies span 53 meV per spin.", "All of one atom's couplings add up to: Cr1 +42.0, Cr2 +6.25, Cr3 +81.9, Cr4 +72.8 meV. In such a sum each counts as positive where it favours this order. In the model, parallel spins lie 23 meV per spin above this order, with the structure held.", "Cooled in UppASD, the model ends in a spiral or canted state, 0.18 meV per spin below this order. That gain is 0.6% of the cooled state's energy. In that state the Cr1–Cr2 pairs at 7.05 Å that are parallel in this order have a mean cosine of −0.39, and the Cr1–Cr2 pairs at 7.05 Å that are opposed in this order have a mean cosine of −0.40.", "In a classical Monte Carlo (UppASD) the cooled state orders at 126 K, against 290 K in mean field. That state isn't the collinear order that was calculated, but is nearly level with it and has no net moment either, so its temperatures are taken for the crystal's.", "The remaining notes are on the crystal's structure and ground state.", "The magnetic order is undecided, since the lowest states are too close to rank with confidence.", "In its magnetic order, a distortion shifts atoms by up to 0.03 Å, which is averaged out in the structure that is given.", "Without a U, the gap in r²SCAN of a compound with moments on an open d shell can be several times too narrow."]}, "run_times": {"this_property": ["r²SCAN single point, 31 runs (spin-polarised): from 51 s (18 atoms, 120 k-points) to 9.3 min (36 atoms, 45 k-points) on 4 vCPUs (Intel Xeon), summing to 89 min.", "r²SCAN single point, 11 runs (54 atoms, 36 k-points, spin-polarised): 42 s to 8.2 min each on 16 vCPUs (Intel Xeon), summing to 36 min.", "UppASD, classical Heisenberg Monte Carlo temperature scan with the model's ground state (12 spins and 146 couplings per cell, supercells of some thousands of spins): 45 s on 16 vCPUs (Intel Xeon).", "Together these used 16 vCPU-hours."]}}